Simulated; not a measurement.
{"material": "amorphous Si₈₁N₁₉ at 2.563 g/cm³", "family": "covalent amorphous films", "design": {"base": "Si", "second": "N", "second_percent": 19, "third": null, "third_percent": 0, "fourth": null, "fourth_percent": 0, "packing": 103}, "nominal_atomic_percent": {"N": 19.0, "Si": 81.0}, "method": "One cell of this glass, which learned potentials quenched from the melt and DFT then relaxed. One cell's values scatter about the glass's. Springs hindered gas molecules from forming while it was hot, and where there is Si they also hinder any O from bonding to C or H. The density is an input. So fast a quench leaves far more dangling bonds than a real film has, and the composition may really crystallise or unmix. VASP then calculated the cells in r²SCAN+rVV10 at one k-point, without spin. A cell counts as relaxed if no force is over 0.15 eV/Å. A learned potential proposes how the ions follow a strain or a field, and directions in which it slides are pinned. That can leave one cell's modulus a fifth too high. The moduli are Voigt's averages, an upper bound. Neighbours are counted within 0.4 Å of the sum of their covalent radii but not across four-membered rings, and their means are over the atoms other than hydrogen. The mean bond length averages each kind of bond's median, and leaves out bonds to hydrogen. The formation energy is from the elements' crystals and molecules, whose runs had their own cutoff and k-meshes, with no correction. The electrons' responses are plain r²SCAN's. The spectrum is of independent electrons on a finer mesh, with the empty bands raised by HSE06's shift. The index is at 633 nm, from ε∞ in a finite field, with that spectrum's dispersion. A defect's absorption can pull a cell's index below √ε∞.", "check_against_measurements": {"summary": "Against measurements on deposited films, at their measured densities, this method's mean error, and its root-mean-square error in a change, were: Young's modulus 15% high and 31% (9 cases, and 4 with no value); index 31% high and 76% (10 cases, and 7 with no value); dielectric constant κ 4% low and 23% (13 cases, and 1 with no value). Over amorphous materials of all sorts, they were 1% high and 2% for 50 bond lengths, and 1% high and 13% for 53 coordination numbers. The index did no better than predicting no change. No formation energy or thermal conductivity was compared.", "properties": {"Young's modulus": {"bar": "missed, with an error in a change of 31%, against a bar of 22% and 143% for predicting no change", "least_change_taken_as_resolved": "37%"}, "dielectric constant κ": {"bar": "missed, with an error in a change of 23%, against a bar of 15% and 40% for predicting no change", "least_change_taken_as_resolved": "27%"}, "mean bond length": {"bar": "missed, with an error in a change of 2.7% among films, against a bar of 2% and 22% for predicting no change", "least_change_taken_as_resolved": "4%"}, "mean coordination number": {"bar": "missed, with an error in a change of 13% (15% among films), against a bar of 10% and 69% for predicting no change", "least_change_taken_as_resolved": "17%"}}, "failed": {"refractive index": "an error in a change of 76%, against a bar of 3.5% and 18% for predicting no change"}}, "atoms_in_the_cell": {"N": 18, "Si": 79}, "density_g_per_cm3": 2.563, "youngs_modulus_gpa": 140.175, "mean_coordination": 3.856, "mean_bond_length_angstrom": 2.189, "formation_energy_ev_per_atom": -0.086, "pressure_gpa": 1.006, "bulk_modulus_gpa": 92.411, "shear_modulus_gpa": 56.197, "failures": [], "structure_from_the_learned_potential": {"cubic_cell_side_angstrom": 11.698, "positions_angstrom": {"N": [[2.865, 4.24, 1.661], [9.923, 5.913, 0.913], [8.911, 11.54, 1.487], [6.571, 4.434, 3.296], [8.253, 9.945, 3.724], [5.179, 5.464, 1.051], [10.989, 10.645, 11.487], [3.068, 7.21, 1.819], [4.091, 5.663, 3.687], [9.476, 8.779, 1.421], [7.686, 4.377, 0.659], [6.794, 9.747, 1.324], [0.98, 5.938, 0.501], [7.422, 6.904, 1.89], [0.629, 8.642, 1.598], [2.695, 5.037, 8.666], [3.848, 0.667, 6.085], [11.125, 7.905, 10.985]], "Si": [[5.125, 1.653, 6.795], [11.136, 6.232, 11.413], [3.356, 10.484, 2.556], [6.319, 7.946, 10.43], [0.213, 6.656, 5.51], [1.55, 2.729, 4.229], [11.374, 6.853, 7.888], [5.818, 10.753, 0.222], [0.422, 8.42, 9.552], [5.758, 5.681, 7.725], [3.793, 10.701, 6.711], [10.079, 11.483, 8.321], [4.317, 8.36, 2.41], [6.982, 10.709, 4.59], [6.737, 5.281, 1.775], [11.204, 1.95, 7.98], [9.857, 3.217, 9.257], [1.718, 7.483, 0.834], [9.705, 0.122, 11.678], [8.073, 2.736, 7.776], [7.195, 4.32, 10.68], [7.176, 10.516, 7.383], [7.363, 0.904, 6.383], [11.423, 11.033, 3.784], [2.238, 1.306, 5.959], [10.969, 9.072, 0.562], [3.377, 10.614, 0.254], [8.359, 10.0, 1.983], [9.115, 7.384, 7.813], [4.971, 4.247, 4.061], [5.962, 7.206, 5.955], [9.5, 2.877, 2.875], [5.642, 9.499, 6.008], [1.252, 9.478, 3.023], [0.588, 2.231, 0.795], [4.883, 3.928, 6.378], [4.911, 1.473, 9.123], [9.159, 7.12, 1.929], [1.803, 2.058, 8.25], [0.685, 11.318, 5.862], [6.574, 10.198, 9.747], [3.364, 2.99, 2.86], [8.453, 4.245, 6.108], [2.637, 4.13, 7.167], [0.842, 4.424, 5.627], [2.453, 1.091, 11.589], [10.25, 2.434, 11.401], [9.715, 9.549, 4.632], [2.108, 0.09, 9.538], [4.277, 10.856, 8.986], [7.512, 6.257, 9.242], [10.586, 3.172, 6.051], [9.939, 7.202, 4.232], [3.747, 5.664, 2.017], [8.303, 0.119, 9.847], [2.481, 8.713, 10.744], [4.033, 5.966, 9.238], [6.292, 8.066, 1.146], [4.466, 0.927, 2.671], [1.685, 4.044, 9.715], [8.032, 1.271, 1.994], [4.179, 7.222, 4.447], [6.512, 1.145, 3.855], [0.019, 10.67, 9.825], [8.28, 6.576, 5.77], [10.288, 0.773, 6.042], [5.924, 1.313, 0.823], [7.608, 3.315, 4.155], [4.308, 2.467, 11.135], [4.239, 8.292, 9.364], [1.623, 4.316, 0.477], [9.281, 9.643, 7.032], [1.951, 8.149, 4.961], [9.38, 4.235, 1.0], [7.05, 2.129, 9.734], [11.538, 1.66, 2.995], [11.267, 5.037, 9.387], [4.948, 4.773, 11.124], [1.78, 9.52, 6.875]]}}, "structure_relaxed_by_dft": {"cubic_cell_side_angstrom": 11.698, "positions_angstrom": {"N": [[2.859, 4.247, 1.629], [9.938, 5.935, 0.954], [8.901, 11.572, 1.494], [6.543, 4.403, 3.291], [8.261, 10.019, 3.756], [5.175, 5.474, 1.04], [10.985, 10.652, 11.494], [3.069, 7.222, 1.825], [4.075, 5.655, 3.681], [9.461, 8.806, 1.448], [7.688, 4.409, 0.664], [6.776, 9.763, 1.345], [0.999, 5.928, 0.443], [7.423, 6.908, 1.941], [0.616, 8.604, 1.597], [2.694, 5.033, 8.609], [3.884, 0.676, 6.059], [11.103, 7.913, 10.978]], "Si": [[5.175, 1.647, 6.798], [11.119, 6.242, 11.411], [3.33, 10.475, 2.565], [6.338, 7.916, 10.483], [0.212, 6.644, 5.515], [1.531, 2.733, 4.179], [11.375, 6.82, 7.9], [5.796, 10.77, 0.238], [0.421, 8.438, 9.538], [5.79, 5.685, 7.697], [3.831, 10.689, 6.706], [10.084, 11.517, 8.331], [4.314, 8.367, 2.455], [7.072, 10.895, 4.67], [6.725, 5.285, 1.795], [11.263, 1.936, 7.92], [9.909, 3.157, 9.238], [1.729, 7.479, 0.815], [9.704, 0.126, 11.693], [8.074, 2.755, 7.814], [7.18, 4.329, 10.693], [7.137, 10.46, 7.536], [7.432, 0.807, 6.54], [11.468, 11.013, 3.839], [2.28, 1.329, 5.912], [10.954, 9.072, 0.567], [3.35, 10.608, 0.264], [8.342, 10.037, 2.014], [9.113, 7.375, 7.832], [4.944, 4.233, 4.043], [5.966, 7.229, 5.939], [9.469, 2.855, 2.863], [5.719, 9.544, 5.983], [1.238, 9.451, 3.018], [0.584, 2.182, 0.76], [4.916, 3.918, 6.358], [4.931, 1.44, 9.108], [9.165, 7.145, 1.978], [1.833, 2.036, 8.283], [0.717, 11.354, 5.911], [6.647, 10.157, 9.825], [3.345, 2.985, 2.812], [8.447, 4.222, 6.098], [2.648, 4.143, 7.103], [0.82, 4.396, 5.602], [2.447, 1.072, 11.54], [10.221, 2.449, 11.417], [9.706, 9.591, 4.682], [2.12, 0.017, 9.496], [4.32, 10.834, 8.974], [7.521, 6.244, 9.251], [10.581, 3.149, 6.038], [9.93, 7.246, 4.273], [3.741, 5.672, 2.008], [8.331, 0.141, 9.865], [2.481, 8.716, 10.747], [4.043, 5.955, 9.195], [6.297, 8.067, 1.186], [4.431, 0.93, 2.57], [1.681, 4.027, 9.668], [7.97, 1.31, 1.893], [4.158, 7.206, 4.468], [6.45, 1.163, 3.712], [0.005, 10.683, 9.819], [8.273, 6.559, 5.779], [10.265, 0.764, 6.0], [5.879, 1.343, 0.722], [7.584, 3.274, 4.155], [4.259, 2.494, 11.04], [4.252, 8.265, 9.415], [1.614, 4.289, 0.442], [9.271, 9.64, 7.096], [1.945, 8.164, 4.985], [9.384, 4.251, 1.022], [7.046, 2.136, 9.764], [11.506, 1.631, 2.979], [11.233, 5.016, 9.395], [4.933, 4.784, 11.105], [1.804, 9.528, 6.926]]}}, "run_times": ["melt and quenches on learned NEPs in LAMMPS, and an anneal on PET-MAD-S 1.6, 6 runs (97 to 104 atoms): 3,603 to 4,272 s each on 4 vCPUs (AMD EPYC, Intel Xeon).", "r²SCAN+rVV10 relaxation in VASP, 6 runs (97 to 104 atoms): 481 to 1,480 s each on 16 vCPUs (AMD EPYC).", "r²SCAN response to a field in VASP, with no result, 2 runs: 84 to 4,880 s each on 16 vCPUs (AMD EPYC, Intel Xeon).", "r²SCAN+rVV10 elastic constants in VASP, 6 runs (97 to 104 atoms): 969 to 1,223 s each on 16 vCPUs (AMD EPYC).", "HSE06 levels in VASP, 4 runs (97 to 104 atoms): 96 to 192 s each on 16 vCPUs (AMD EPYC, Intel Xeon).", "r²SCAN optical spectrum in VASP, 4 runs (97 to 104 atoms): 686 to 1,276 s each on 16 vCPUs (AMD EPYC).", "r²SCAN response to a field in VASP, 2 runs (97 atoms): 1,144 to 1,988 s each on 16 vCPUs (AMD EPYC, Intel Xeon).", "r²SCAN+rVV10 force constants in VASP, 2 runs (97 atoms): 832 to 1,114 s each on 16 vCPUs (AMD EPYC)."]}